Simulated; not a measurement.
{"series": "Wet etching of Ge(OH)₂F–OSiH₃, with 3 further water molecules", "what_changes": "the etchant", "about": "These values are gathered from the members' own records, and the series may have further members that aren't given here. A pair of members is compared in the methods that have both. The methods disagree on it if two put it in opposite orders, each by more than any stated margin, and it's otherwise too close to tell if one is within that margin. Signs are counted likewise. A percentage is null where the mean size is within the margin. Agreement between methods doesn't show that they're right.", "quantities": [{"quantity": "the free-energy barrier at 25 °C, in kJ/mol, as the largest rise from the separate reactants, their complex or an intermediate", "methods_and_checks": ["Each cluster is a free molecule, whose name gives the bond that breaks after a dash, or as atoms 1 and 2 of its SMILES, and one step's rate isn't a film's etch rate. The functionals' values are def2-TZVPD single points by PySCF 2.15.1, in SMD water unless another continuum is named, on B3LYP-D4's structures, which a learned potential proposed, and with B3LYP-D4's vibrations. Any CCSD(T) is Psi4 1.11's DLPNO, with MP2's correction to the basis limit and ωB97M-V's solvation. The separate reactants are the cluster alone, and the etchant with its waters, each at 1 mol/L but for water, which is pure. Every method's barrier is along the path whose top is the lowest found by ωB97M-V, though it may start from a minimum beside that path, and every method's highest free energy is on that same path, which needn't be the lowest by the other methods. These calculations missed their check against measurements. ωB97M-V's barriers are 13 kJ/mol (17%) off on average for molecules in water, and order 49 of 53 clearly different pairs rightly, but its differences are about as far off as the measured ones are large. Against films' etch rates it's 27 kJ/mol (30%) off for Si, Ge and their compounds, and 44 (54%) too low for metals' oxides. It orders only 24 of 35 clear pairs of films rightly, and wrongly makes nitride faster than silica in dilute HF, and Ge slower than Si in H₂O₂.", {"for": ["OH⁻", "H₃O⁺ (hydrolysis)"], "about": "Water's own path also runs in such a bath, so a barrier above water's doesn't mean that this etchant slows the step."}, {"for": ["H₃O⁺ (hydrolysis)"], "about": "H₃O⁺ has to stay beside the bond, and one of its own few waters attacks, so its barrier is probably higher than in a bath. "}, {"for": ["HF with H₃O⁺", "HCl"], "about": "The etchant's parts start together, and the cost of bringing them together from a dilute bath is left out."}], "members": [{"member": "water", "note": "Associative.", "ωB97M-V": 28.0, "PBE0-D3(BJ)": 25.3, "r²SCAN-D4": 30.2, "LC-ωPBE-D3(BJ)": 29.9, "ωB97M-V in C-PCM": 26.2}, {"member": "OH⁻", "note": "Associative.", "ωB97M-V": 52.3, "PBE0-D3(BJ)": 43.8, "r²SCAN-D4": 45.2, "LC-ωPBE-D3(BJ)": 49.7, "ωB97M-V in C-PCM": 51.8}, {"member": "H₃O⁺ (hydrolysis)", "note": "Associative.", "PBE0-D3(BJ)": 51.3, "r²SCAN-D4": 47.7, "LC-ωPBE-D3(BJ)": 57.4, "ωB97M-V in C-PCM": 58.8}, {"member": "HF", "note": "Associative.", "ωB97M-V": 28.2, "r²SCAN-D4": 35.3, "LC-ωPBE-D3(BJ)": 35.6, "ωB97M-V in C-PCM": 33.6}, {"member": "F⁻", "note": "Associative.", "ωB97M-V": 55.5, "PBE0-D3(BJ)": 54.1, "r²SCAN-D4": 42.2, "LC-ωPBE-D3(BJ)": 55.0, "ωB97M-V in C-PCM": 56.8}, {"member": "HF₂⁻", "note": "Associative.", "ωB97M-V": 31.0, "PBE0-D3(BJ)": 35.5, "r²SCAN-D4": 31.3, "LC-ωPBE-D3(BJ)": 36.2, "ωB97M-V in C-PCM": 35.8}, {"member": "HF with H₃O⁺", "note": "Associative. Its zero leaves out the coming together of HF and H₃O⁺ from a dilute bath, whose free energy is +21 kJ/mol by ωB97M-V at 1 mol/L, from three waters round each.", "ωB97M-V": 40.1, "r²SCAN-D4": 41.3, "LC-ωPBE-D3(BJ)": 43.0, "ωB97M-V in C-PCM": 45.4}, {"member": "H₃PO₄", "note": "Associative.", "ωB97M-V": 56.9, "PBE0-D3(BJ)": 52.6, "r²SCAN-D4": 56.6, "LC-ωPBE-D3(BJ)": 55.9, "ωB97M-V in C-PCM": 72.6}, {"member": "HCl", "note": "Associative. Its zero leaves out the coming together of Cl⁻ and H₃O⁺ from a dilute bath, whose free energy is +22 kJ/mol by ωB97M-V at 1 mol/L, from three waters round each.", "ωB97M-V": 26.5, "PBE0-D3(BJ)": 32.1, "r²SCAN-D4": 31.2, "LC-ωPBE-D3(BJ)": 32.9, "ωB97M-V in C-PCM": 24.7}, {"member": "H₂O₂, keeping its O–O bond", "note": "Associative.", "ωB97M-V": 51.8, "PBE0-D3(BJ)": 49.5, "r²SCAN-D4": 43.8, "LC-ωPBE-D3(BJ)": 58.0, "ωB97M-V in C-PCM": 45.2}]}, {"quantity": "the path's highest free energy above the separate reactants at 25 °C, in kJ/mol", "methods_and_checks": ["Each cluster is a free molecule, whose name gives the bond that breaks after a dash, or as atoms 1 and 2 of its SMILES, and one step's rate isn't a film's etch rate. The functionals' values are def2-TZVPD single points by PySCF 2.15.1, in SMD water unless another continuum is named, on B3LYP-D4's structures, which a learned potential proposed, and with B3LYP-D4's vibrations. Any CCSD(T) is Psi4 1.11's DLPNO, with MP2's correction to the basis limit and ωB97M-V's solvation. The separate reactants are the cluster alone, and the etchant with its waters, each at 1 mol/L but for water, which is pure. Every method's barrier is along the path whose top is the lowest found by ωB97M-V, though it may start from a minimum beside that path, and every method's highest free energy is on that same path, which needn't be the lowest by the other methods. These calculations missed their check against measurements. ωB97M-V's barriers are 13 kJ/mol (17%) off on average for molecules in water, and order 49 of 53 clearly different pairs rightly, but its differences are about as far off as the measured ones are large. Against films' etch rates it's 27 kJ/mol (30%) off for Si, Ge and their compounds, and 44 (54%) too low for metals' oxides. It orders only 24 of 35 clear pairs of films rightly, and wrongly makes nitride faster than silica in dilute HF, and Ge slower than Si in H₂O₂.", {"for": ["OH⁻", "H₃O⁺ (hydrolysis)"], "about": "Water's own path also runs in such a bath, so a barrier above water's doesn't mean that this etchant slows the step."}, {"for": ["H₃O⁺ (hydrolysis)"], "about": "H₃O⁺ has to stay beside the bond, and one of its own few waters attacks, so its barrier is probably higher than in a bath. "}, {"for": ["HF with H₃O⁺", "HCl"], "about": "The etchant's parts start together, and the cost of bringing them together from a dilute bath is left out."}], "members": [{"member": "water", "ωB97M-V": 25.0, "PBE0-D3(BJ)": 25.1, "r²SCAN-D4": 19.3, "LC-ωPBE-D3(BJ)": 29.6, "ωB97M-V in C-PCM": 22.6}, {"member": "OH⁻", "ωB97M-V": 2.5, "PBE0-D3(BJ)": 5.0, "r²SCAN-D4": -12.5, "LC-ωPBE-D3(BJ)": 11.1, "ωB97M-V in C-PCM": -5.8}, {"member": "H₃O⁺ (hydrolysis)", "PBE0-D3(BJ)": 51.3, "r²SCAN-D4": 47.7, "LC-ωPBE-D3(BJ)": 57.4, "ωB97M-V in C-PCM": 58.8}, {"member": "HF", "ωB97M-V": 26.9, "r²SCAN-D4": 22.8, "LC-ωPBE-D3(BJ)": 35.6, "ωB97M-V in C-PCM": 33.6}, {"member": "F⁻", "ωB97M-V": 31.9, "PBE0-D3(BJ)": 37.8, "r²SCAN-D4": 13.6, "LC-ωPBE-D3(BJ)": 43.0, "ωB97M-V in C-PCM": 24.4}, {"member": "HF₂⁻", "ωB97M-V": 24.0, "PBE0-D3(BJ)": 29.7, "r²SCAN-D4": 12.5, "LC-ωPBE-D3(BJ)": 36.2, "ωB97M-V in C-PCM": 18.1}, {"member": "HF with H₃O⁺", "ωB97M-V": 31.6, "r²SCAN-D4": 33.3, "LC-ωPBE-D3(BJ)": 43.0, "ωB97M-V in C-PCM": 44.4}, {"member": "H₃PO₄", "ωB97M-V": 49.5, "PBE0-D3(BJ)": 40.9, "r²SCAN-D4": 35.7, "LC-ωPBE-D3(BJ)": 48.5, "ωB97M-V in C-PCM": 51.3}, {"member": "HCl", "ωB97M-V": 26.5, "PBE0-D3(BJ)": 32.1, "r²SCAN-D4": 30.0, "LC-ωPBE-D3(BJ)": 32.9, "ωB97M-V in C-PCM": 24.7}, {"member": "H₂O₂, keeping its O–O bond", "ωB97M-V": 51.8, "PBE0-D3(BJ)": 49.5, "r²SCAN-D4": 41.2, "LC-ωPBE-D3(BJ)": 58.0, "ωB97M-V in C-PCM": 45.2}]}, {"quantity": "the free energy of the whole reaction with the neutral reagent, between separate molecules with no explicit water at 25 °C, in kJ/mol", "methods_and_checks": ["Each cluster is a free molecule, whose name gives the bond that breaks after a dash, or as atoms 1 and 2 of its SMILES, and one step's rate isn't a film's etch rate. The functionals' values are def2-TZVPD single points by PySCF 2.15.1, in SMD water unless another continuum is named, on B3LYP-D4's structures, which a learned potential proposed, and with B3LYP-D4's vibrations. Any CCSD(T) is Psi4 1.11's DLPNO, with MP2's correction to the basis limit and ωB97M-V's solvation. The separate reactants are the cluster alone, and the etchant with its waters, each at 1 mol/L but for water, which is pure.", "Against eight measured equilibria, ωB97M-V's net reactions are 28 kJ/mol (109%) too favourable for the four in which HF replaces a borate's OH, and 6 (47%) off on average for the rest.", {"for": ["HF"], "about": "Against the NBS tables (Wagman et al., J. Phys. Chem. Ref. Data 11, Suppl. 2, 1982), ωB97M-V in SMD hydrates a lone HF 14 kJ/mol (43%) too weakly, and a water 4 kJ/mol (16%) too strongly, which by itself makes the side with HF too high."}], "members": [{"member": "water", "ωB97M-V": -3.4, "PBE0-D3(BJ)": -3.7, "r²SCAN-D4": -5.0, "LC-ωPBE-D3(BJ)": -1.7, "CCSD(T)": -2.1, "ωB97M-V in C-PCM": -1.2}, {"member": "HF", "ωB97M-V": -17.1, "PBE0-D3(BJ)": -16.2, "r²SCAN-D4": -21.1, "LC-ωPBE-D3(BJ)": -15.0, "CCSD(T)": -12.5, "ωB97M-V in C-PCM": -11.9}, {"member": "H₃PO₄", "ωB97M-V": 7.7, "PBE0-D3(BJ)": 6.5, "r²SCAN-D4": 6.3, "LC-ωPBE-D3(BJ)": 8.5, "CCSD(T)": 8.2, "ωB97M-V in C-PCM": 8.3}, {"member": "HCl", "ωB97M-V": -24.6, "PBE0-D3(BJ)": -29.5, "r²SCAN-D4": -27.4, "LC-ωPBE-D3(BJ)": -21.4, "CCSD(T)": -21.5, "ωB97M-V in C-PCM": -18.5}, {"member": "H₂O₂, keeping its O–O bond", "ωB97M-V": 23.1, "PBE0-D3(BJ)": 23.7, "r²SCAN-D4": 18.2, "LC-ωPBE-D3(BJ)": 27.3, "CCSD(T)": 23.1, "ωB97M-V in C-PCM": 23.7}], "agreement": {"margin": 4.0, "all methods": {"on_each_member's_sign": {"agree": 4, "disagree": 0, "too_close_to_tell": 1}, "on_each_pair's_order": {"agree": 10, "disagree": 0}}, "PBE0-D3(BJ) against ωB97M-V": {"on_each_member's_sign": {"agree": 4, "disagree": 0, "too_close_to_tell": 1}, "on_each_pair's_order": {"agree": 10, "disagree": 0}, "mean_difference": -0.98, "mean_absolute_difference_as_percent_of_the_mean_size": 10.4, "mean_absolute_difference_in_changes_between_members_as_percent_of_their_mean_size": 11.1}, "r²SCAN-D4 against ωB97M-V": {"on_each_member's_sign": {"agree": 4, "disagree": 0, "too_close_to_tell": 1}, "on_each_pair's_order": {"agree": 10, "disagree": 0}, "mean_difference": -2.94, "mean_absolute_difference_as_percent_of_the_mean_size": 19.4, "mean_absolute_difference_in_changes_between_members_as_percent_of_their_mean_size": 7.8}, "LC-ωPBE-D3(BJ) against ωB97M-V": {"on_each_member's_sign": {"agree": 4, "disagree": 0, "too_close_to_tell": 1}, "on_each_pair's_order": {"agree": 10, "disagree": 0}, "mean_difference": 2.4, "mean_absolute_difference_as_percent_of_the_mean_size": 15.8, "mean_absolute_difference_in_changes_between_members_as_percent_of_their_mean_size": 6.9}, "CCSD(T) against ωB97M-V": {"on_each_member's_sign": {"agree": 4, "disagree": 0, "too_close_to_tell": 1}, "on_each_pair's_order": {"agree": 10, "disagree": 0}, "mean_difference": 1.9, "mean_absolute_difference_as_percent_of_the_mean_size": 12.5, "mean_absolute_difference_in_changes_between_members_as_percent_of_their_mean_size": 9.8}, "ωB97M-V in C-PCM against ωB97M-V": {"on_each_member's_sign": {"agree": 4, "disagree": 0, "too_close_to_tell": 1}, "on_each_pair's_order": {"agree": 10, "disagree": 0}, "mean_difference": 2.94, "mean_absolute_difference_as_percent_of_the_mean_size": 19.4, "mean_absolute_difference_in_changes_between_members_as_percent_of_their_mean_size": 13.0}}}]}